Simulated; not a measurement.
{"formula": "WNiRhPt3", "space_group": "Cmcm", "property": "relaxed structure and formation energy", "method": {"name": "r²SCAN", "program": "our DFT code", "known_error": "On magnetic metals in our tests, it missed measured formation enthalpies by 0.08 eV per atom and volumes by 2% on average. Its competing phases and elements may have used any of our builds. Put on one zero, their energies agreed within 0.13 meV per atom in nine of ten, but about one magnetic run in fifty ended in another state."}, "notes": ["A learned potential took the relaxation's first steps, and DFT finished it. No distortion of lower symmetry was looked for, except any that an order of spins or orbitals brings, so the crystal may be unstable against one.", "The values with spin–orbit coupling rest on a further run, with no atom moved and the spins started along c. All the others leave it out. In our tests on six compounds, our DFT code and VASP differed by 0.01 eV per atom on average in the coupling's effect on the formation energy.", "The hull is built from a list of measured and predicted phases of these elements, in the same method. Most of those were relaxed by a learned potential and then loosely by DFT, which in a few left the potential's cell as it was.", "In our tests the cohesive energies of 22 transition metals missed by 0.4 eV per atom on average, and a compound carries its elements' errors in proportion.", "The states at the Fermi level are averaged over about 0.1 eV.", "A label such as Pt1 counts that element's sites, in the structure's order.", "The formation energy is relative to bcc W, ferromagnetic fcc Ni, fcc Rh and fcc Pt.", "Our list of phases has no other structure of this formula, so none was compared.", "r²SCAN can give a metal moments that are too large, or that the real one lacks, and can choose the wrong order."], "structure": {"cell": {"a": 2.749, "b": 14.131, "c": 8.888}, "sites": [["W", "4a", 0, 0, 0], ["Ni", "4c", 0, 0.218, 0.25], ["Rh", "4c", 0, 0.5531, 0.25], ["Pt", "4c", 0, 0.8826, 0.25], ["Pt", "8f", 0, 0.3344, 0.5102]], "relaxed_in": "r²SCAN", "before_relaxation": {"source": "a calculated one from the Alexandria database", "space_group": "Cmcm", "cell": {"a": 2.777, "b": 14.233, "c": 8.962}, "sites": [["W", "4a", 0, 0, 0], ["Ni", "4c", 0, 0.2205, 0.25], ["Rh", "4c", 0, 0.5541, 0.25], ["Pt", "4c", 0, 0.8834, 0.25], ["Pt", "8f", 0, 0.3346, 0.5086]]}}, "values": {"formation_energy_eV_per_atom": -0.155, "energy_above_hull_meV_per_atom": 92, "cohesive_energy_eV_per_atom": 6.01, "band_gap_eV": 0.0, "states_at_fermi_level_per_eV_per_atom": 0.73, "unenhanced_sommerfeld_coefficient_mJ_per_K2_per_mol_of_atoms": 1.72, "density_g_per_cm3": 17.91, "volume_Å3_per_atom": 14.38, "magnetic_order": "antiferromagnetic", "kind_of_order_is_decided_in_this_method": true, "net_moment_μB_per_formula_unit": 0.0, "formation_energy_with_spin_orbit_eV_per_atom": -0.14, "band_gap_with_spin_orbit_eV": 0.0, "states_at_fermi_level_with_spin_orbit_per_eV_per_atom": 0.77, "dimensions_of_bonding": 3, "is_polar": false, "nearest_neighbours_Å": {"Ni–Pt": 2.64, "Rh–Pt": 2.66, "W–Pt": 2.72}, "neighbours": {"W": "6 Pt (4 at 2.72 and 2 at 2.77 Å), 4 Rh at 2.72 Å and 2 W at 2.75 Å [cuboctahedron]", "Ni": "8 Pt (4 at 2.64, 2 at 2.70 and 2 at 2.84 Å), 2 Rh at 2.70 Å and 2 Ni at 2.75 Å [anticuboctahedron]", "Rh": "4 Pt (2 at 2.66 and 2 at 2.77 Å), 2 Ni at 2.70 Å, 4 W at 2.72 Å and 2 Rh at 2.75 Å [anticuboctahedron]", "Pt1": "2 Ni at 2.70 Å, 6 Pt (2 at 2.75 and 4 at 2.78 Å), 2 W at 2.77 Å and 2 Rh at 2.77 Å [anticuboctahedron]", "Pt2": "3 Ni (2 at 2.64 and 1 at 2.84 Å), 1 Rh at 2.66 Å, 2 W at 2.72 Å and 6 Pt (2 at 2.75, 2 at 2.76 and 2 at 2.78 Å) [cuboctahedron]"}, "shortest_distances_of_other_pairs_Å": {"W–Ni": 3.8}, "lowest_mixture_of_other_formulas": [{"formula": "WRhPt2", "space_group": "Pmmn", "share_of_atoms": 0.427, "formation_energy_eV_per_atom": -0.3, "structure_is_from": "Alexandria"}, {"formula": "WNi5Pt6", "space_group": "Immm", "share_of_atoms": 0.4, "formation_energy_eV_per_atom": -0.189, "structure_is_from": "Alexandria"}, {"formula": "WRh2Pt6", "space_group": "P4_2/mnm", "share_of_atoms": 0.12, "formation_energy_eV_per_atom": -0.237, "structure_is_by_analogy": true}, {"formula": "W2Rh5Pt", "space_group": "Amm2", "share_of_atoms": 0.053, "formation_energy_eV_per_atom": -0.279, "structure_is_from": "OQMD"}], "energy_above_that_mixture_meV_per_atom": 92}, "run_times": {"relaxation_and_ground_state": ["The learned potential PET-OMat, first guess at the structure, which DFT may not use (12 atoms): 11 s on 4 vCPUs (Intel Xeon).", "Our DFT code, r²SCAN single point, 5 runs (12 atoms): from 27 s (180 k-points, light settings) to 92 s (240 k-points, spin-polarised, light settings) on 4 vCPUs (Intel Xeon), summing to 4.5 min.", "Our DFT code, r²SCAN single point, 12 runs (spin-polarised): from 10 s (12 atoms, 270 k-points, light settings) to 4.4 min (48 atoms, 80 k-points, light settings) on 16 vCPUs, summing to 13 min.", "Our DFT code, r²SCAN relaxation, 4 runs (spin-polarised): from 33 s (12 atoms, 240 k-points, 5 steps) to 2.9 min (24 atoms, 160 k-points, 6 steps) on 16 vCPUs (Intel Xeon), summing to 5.7 min.", "Our DFT code, r²SCAN single point with band energies (12 atoms, 648 k-points, bands at 244 k-points, spin-polarised): 91 s on 16 vCPUs (Intel Xeon).", "Our DFT code, r²SCAN single point with density of states (12 atoms, 144 k-points, 1,152-point k-mesh for the density of states, spin-polarised): 66 s on 16 vCPUs (Intel Xeon).", "Our DFT code, r²SCAN+SOC single point with density of states (12 atoms, 144 k-points, 1,152-point k-mesh for the density of states): 3.9 min on 16 vCPUs (Intel Xeon).", "Together these used 6.9 vCPU-hours."]}}